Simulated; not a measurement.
{"formula": "Mg2CoV2O8", "space_group": "Cmce", "property": "infrared spectrum", "method": {"name": "r²SCAN+U (U = 2.3 eV on Co and 1 eV on V), from the harmonic vibrations at Γ and the Born charges, with those charges from Berry phases, and with the electronic permittivity in HSE06", "program": "dft", "known_error": "In our tests of r²SCAN on 200 measured infrared and Raman lines of 41 crystals, half of the frequencies were within 1.6% and nine in ten within 7%, soft ones worst, but no intensity was compared with a measurement; none of those tests was on a magnet."}, "notes": ["In our tests HSE06's electronic permittivity was 5% below the measured one in MnO, and 7 to 25% below PBEsol+U's in four oxides.", "By symmetry, the optical modes are 10Ag + 8B1g + 7B2g + 11B3g, seen in Raman spectra alone; 12B1u + 11B2u + 8B3u, seen in infrared spectra alone; and 8Au, seen in neither.", "Only a few kinds of bond are examined in naming a mode's motion, so it may also stretch others.", "The lines are at their harmonic, transverse frequencies. Stability away from Γ wasn't calculated. Intensities are areas, averaged over directions and for a mole of the formula as it's written. A relative one has the largest as 100, and is null where symmetry forbids the line. Brackets give the direction of the field that is absorbed. Only the main shares of the kinetic energy are given.", "The remaining notes are on the crystal's structure and ground state.", "In our tests on oxides, the gap in r²SCAN with a U missed measured ones by 0.5 eV on average, and was about as often too wide as too narrow.", "r²SCAN+U can choose the wrong magnetic order, or give one to a crystal that really has none."], "caution": "The crystal's structure or ground state is in some doubt; see the notes after the results.", "structure": {"cell": {"a": 6.034, "b": 11.435, "c": 8.301}, "sites": [["Mg", "8e", 0.25, 0.1345, 0.25], ["Co", "4a", 0, 0, 0], ["V", "8f", 0, 0.1214, 0.6195], ["O", "8f", 0, 0.0017, 0.247], ["O", "8f", 0, 0.249, 0.7266], ["O", "16g", 0.2288, 0.1177, 0.5004]], "relaxed_in": "r²SCAN+U (U = 2.3 eV on Co and 1 eV on V)", "starting_structure": "a calculated one from the Materials Project"}, "values": {"infrared_active_lines": 31, "strongest_line_cm-1": 811, "its_intensity_km_per_mol": 2415, "total_intensity_km_per_mol": 10437, "highest_polar_longitudinal_frequency_cm-1": 958, "lines": [{"frequency_cm-1": 130, "symmetry": "B1u (∥ c)", "relative_intensity": 0, "raman_active": false, "kinetic_energy": "Co 85%"}, {"frequency_cm-1": 141, "symmetry": "Ag", "relative_intensity": null, "raman_active": true, "kinetic_energy": "V 37%, O 36%, Mg 26%", "motion": "shifts VO₄ groups"}, {"frequency_cm-1": 145, "symmetry": "B1g", "relative_intensity": null, "raman_active": true, "kinetic_energy": "V 48%, O 45%", "motion": "shifts VO₄ groups"}, {"frequency_cm-1": 148, "symmetry": "Au", "relative_intensity": null, "raman_active": false, "kinetic_energy": "Co 49%, V 27%, O 24%"}, {"frequency_cm-1": 159, "symmetry": "B2g", "relative_intensity": null, "raman_active": true, "kinetic_energy": "V 48%, O 45%", "motion": "shifts VO₄ groups"}, {"frequency_cm-1": 161, "symmetry": "B2u (∥ b)", "relative_intensity": 0, "raman_active": false, "kinetic_energy": "Co 71%, O 15%"}, {"frequency_cm-1": 169, "symmetry": "B3u (∥ a)", "relative_intensity": 0, "raman_active": false, "kinetic_energy": "Mg 40%, Co 36%, O 23%"}, {"frequency_cm-1": 177, "symmetry": "B1g", "relative_intensity": null, "raman_active": true, "kinetic_energy": "O 57%, Mg 42%"}, {"frequency_cm-1": 190, "symmetry": "Au", "relative_intensity": null, "raman_active": false, "kinetic_energy": "Mg 33%, O 25%, Co 24%"}, {"frequency_cm-1": 196, "symmetry": "B2u (∥ b)", "relative_intensity": 0, "raman_active": false, "kinetic_energy": "V 44%, O 39%, Co 17%", "motion": "shifts VO₄ groups"}, {"frequency_cm-1": 199, "symmetry": "B1u (∥ c)", "relative_intensity": 1, "raman_active": false, "kinetic_energy": "V 45%, O 43%", "motion": "shifts VO₄ groups"}, {"frequency_cm-1": 210, "symmetry": "Ag", "relative_intensity": null, "raman_active": true, "kinetic_energy": "V 52%, O 45%", "motion": "shifts VO₄ groups"}, {"frequency_cm-1": 213, "symmetry": "B3g", "relative_intensity": null, "raman_active": true, "kinetic_energy": "O 46%, V 44%", "motion": "shifts VO₄ groups"}, {"frequency_cm-1": 215, "symmetry": "B2g", "relative_intensity": null, "raman_active": true, "kinetic_energy": "O 62%, Mg 37%"}, {"frequency_cm-1": 224, "symmetry": "B2u (∥ b)", "relative_intensity": 1, "raman_active": false, "kinetic_energy": "Co 64%, O 23%"}, {"frequency_cm-1": 224, "symmetry": "B1g", "relative_intensity": null, "raman_active": true, "kinetic_energy": "Mg 72%, O 23%"}, {"frequency_cm-1": 226, "symmetry": "B1u (∥ c)", "relative_intensity": 4, "raman_active": false, "kinetic_energy": "Co 48%, O 40%"}, {"frequency_cm-1": 230, "symmetry": "B3g", "relative_intensity": null, "raman_active": true, "kinetic_energy": "V 59%, O 37%", "motion": "shifts VO₄ groups"}, {"frequency_cm-1": 241, "symmetry": "B3u (∥ a)", "relative_intensity": 15, "raman_active": false, "kinetic_energy": "O 41%, Mg 22%, Co 20%"}, {"frequency_cm-1": 257, "symmetry": "B3g", "relative_intensity": null, "raman_active": true, "kinetic_energy": "O 73%, Mg 18%"}, {"frequency_cm-1": 261, "symmetry": "Au", "relative_intensity": null, "raman_active": false, "kinetic_energy": "O 52%, Mg 26%, Co 19%"}, {"frequency_cm-1": 263, "symmetry": "B3u (∥ a)", "relative_intensity": 6, "raman_active": false, "kinetic_energy": "Mg 53%, Co 24%, O 20%"}, {"frequency_cm-1": 270, "symmetry": "B1g", "relative_intensity": null, "raman_active": true, "kinetic_energy": "O 96%", "motion": "turns VO₄ groups"}, {"frequency_cm-1": 277, "symmetry": "B2g", "relative_intensity": null, "raman_active": true, "kinetic_energy": "O 96%", "motion": "turns VO₄ groups"}, {"frequency_cm-1": 280, "symmetry": "Ag", "relative_intensity": null, "raman_active": true, "kinetic_energy": "O 75%, V 21%"}, {"frequency_cm-1": 293, "symmetry": "B2u (∥ b)", "relative_intensity": 12, "raman_active": false, "kinetic_energy": "O 69%, Co 16%"}, {"frequency_cm-1": 299, "symmetry": "B1u (∥ c)", "relative_intensity": 1, "raman_active": false, "kinetic_energy": "O 56%, V 28%", "motion": "bends VO₄ groups"}, {"frequency_cm-1": 304, "symmetry": "B3g", "relative_intensity": null, "raman_active": true, "kinetic_energy": "Mg 54%, O 32%"}, {"frequency_cm-1": 309, "symmetry": "B2g", "relative_intensity": null, "raman_active": true, "kinetic_energy": "O 48%, Mg 46%"}, {"frequency_cm-1": 315, "symmetry": "B3u (∥ a)", "relative_intensity": 0, "raman_active": false, "kinetic_energy": "O 89%", "motion": "turns VO₄ groups"}, {"frequency_cm-1": 326, "symmetry": "B1u (∥ c)", "relative_intensity": 3, "raman_active": false, "kinetic_energy": "O 55%, Mg 20%, Co 20%"}, {"frequency_cm-1": 329, "symmetry": "B2u (∥ b)", "relative_intensity": 7, "raman_active": false, "kinetic_energy": "O 83%", "motion": "bends VO₄ groups"}, {"frequency_cm-1": 332, "symmetry": "Au", "relative_intensity": null, "raman_active": false, "kinetic_energy": "O 54%, Mg 32%", "motion": "stretches Mg–O"}, {"frequency_cm-1": 333, "symmetry": "B1u (∥ c)", "relative_intensity": 11, "raman_active": false, "kinetic_energy": "O 54%, Mg 24%", "motion": "bends VO₄ groups"}, {"frequency_cm-1": 333, "symmetry": "B1g", "relative_intensity": null, "raman_active": true, "kinetic_energy": "O 83%, Mg 17%", "motion": "bends VO₄ groups"}, {"frequency_cm-1": 346, "symmetry": "Ag", "relative_intensity": null, "raman_active": true, "kinetic_energy": "O 98%", "motion": "bends VO₄ groups"}, {"frequency_cm-1": 353, "symmetry": "B3u (∥ a)", "relative_intensity": 6, "raman_active": false, "kinetic_energy": "O 66%, Mg 30%", "motion": "stretches Mg–O"}, {"frequency_cm-1": 354, "symmetry": "Au", "relative_intensity": null, "raman_active": false, "kinetic_energy": "O 92%", "motion": "turns VO₄ groups"}, {"frequency_cm-1": 358, "symmetry": "Ag", "relative_intensity": null, "raman_active": true, "kinetic_energy": "Mg 57%, O 36%", "motion": "stretches Mg–O"}, {"frequency_cm-1": 361, "symmetry": "B2u (∥ b)", "relative_intensity": 34, "raman_active": false, "kinetic_energy": "Mg 62%, O 27%", "motion": "stretches Mg–O"}, {"frequency_cm-1": 374, "symmetry": "B1g", "relative_intensity": null, "raman_active": true, "kinetic_energy": "O 62%, Mg 30%", "motion": "stretches Mg–O"}, {"frequency_cm-1": 376, "symmetry": "B1u (∥ c)", "relative_intensity": 27, "raman_active": false, "kinetic_energy": "O 66%, Mg 25%", "motion": "stretches Mg–O"}, {"frequency_cm-1": 377, "symmetry": "B3g", "relative_intensity": null, "raman_active": true, "kinetic_energy": "O 86%", "motion": "stretches Mg–O"}, {"frequency_cm-1": 387, "symmetry": "B3u (∥ a)", "relative_intensity": 2, "raman_active": false, "kinetic_energy": "O 88%", "motion": "bends VO₄ groups"}, {"frequency_cm-1": 404, "symmetry": "B3g", "relative_intensity": null, "raman_active": true, "kinetic_energy": "O 61%, Mg 39%", "motion": "bends VO₄ groups"}, {"frequency_cm-1": 410, "symmetry": "B1u (∥ c)", "relative_intensity": 0, "raman_active": false, "kinetic_energy": "Mg 81%, O 16%", "motion": "stretches Mg–O"}, {"frequency_cm-1": 416, "symmetry": "Ag", "relative_intensity": null, "raman_active": true, "kinetic_energy": "O 92%", "motion": "bends VO₄ groups"}, {"frequency_cm-1": 422, "symmetry": "B2u (∥ b)", "relative_intensity": 4, "raman_active": false, "kinetic_energy": "O 88%", "motion": "bends VO₄ groups"}, {"frequency_cm-1": 426, "symmetry": "Au", "relative_intensity": null, "raman_active": false, "kinetic_energy": "O 100%", "motion": "bends VO₄ groups"}, {"frequency_cm-1": 427, "symmetry": "B3g", "relative_intensity": null, "raman_active": true, "kinetic_energy": "Mg 57%, O 39%", "motion": "stretches Mg–O"}, {"frequency_cm-1": 450, "symmetry": "B2g", "relative_intensity": null, "raman_active": true, "kinetic_energy": "O 94%", "motion": "bends VO₄ groups"}, {"frequency_cm-1": 452, "symmetry": "B2u (∥ b)", "relative_intensity": 0, "raman_active": false, "kinetic_energy": "O 85%", "motion": "bends VO₄ groups"}, {"frequency_cm-1": 453, "symmetry": "B1g", "relative_intensity": null, "raman_active": true, "kinetic_energy": "O 69%, Mg 30%", "motion": "stretches Mg–O"}, {"frequency_cm-1": 459, "symmetry": "B3u (∥ a)", "relative_intensity": 12, "raman_active": false, "kinetic_energy": "O 71%, Mg 27%", "motion": "bends VO₄ groups"}, {"frequency_cm-1": 464, "symmetry": "B3g", "relative_intensity": null, "raman_active": true, "kinetic_energy": "O 90%", "motion": "bends VO₄ groups"}, {"frequency_cm-1": 468, "symmetry": "B1u (∥ c)", "relative_intensity": 0, "raman_active": false, "kinetic_energy": "O 90%", "motion": "bends VO₄ groups"}, {"frequency_cm-1": 472, "symmetry": "Ag", "relative_intensity": null, "raman_active": true, "kinetic_energy": "O 93%", "motion": "bends VO₄ groups"}, {"frequency_cm-1": 482, "symmetry": "B2g", "relative_intensity": null, "raman_active": true, "kinetic_energy": "O 91%", "motion": "bends VO₄ groups"}, {"frequency_cm-1": 496, "symmetry": "Au", "relative_intensity": null, "raman_active": false, "kinetic_energy": "O 90%", "motion": "bends VO₄ groups"}, {"frequency_cm-1": 679, "symmetry": "Ag", "relative_intensity": null, "raman_active": true, "kinetic_energy": "O 63%, V 35%", "motion": "stretches V–O antisymmetrically"}, {"frequency_cm-1": 682, "symmetry": "B1u (∥ c)", "relative_intensity": 68, "raman_active": false, "kinetic_energy": "O 66%, V 31%", "motion": "stretches V–O antisymmetrically"}, {"frequency_cm-1": 694, "symmetry": "B2u (∥ b)", "relative_intensity": 50, "raman_active": false, "kinetic_energy": "O 69%, V 30%", "motion": "stretches V–O antisymmetrically"}, {"frequency_cm-1": 740, "symmetry": "B3g", "relative_intensity": null, "raman_active": true, "kinetic_energy": "O 78%, V 18%", "motion": "stretches V–O"}, {"frequency_cm-1": 788, "symmetry": "B1g", "relative_intensity": null, "raman_active": true, "kinetic_energy": "O 64%, V 35%", "motion": "stretches V–O antisymmetrically"}, {"frequency_cm-1": 799, "symmetry": "B2g", "relative_intensity": null, "raman_active": true, "kinetic_energy": "O 64%, V 36%", "motion": "stretches V–O antisymmetrically"}, {"frequency_cm-1": 811, "symmetry": "B3u (∥ a)", "relative_intensity": 100, "raman_active": false, "kinetic_energy": "O 65%, V 34%", "motion": "stretches V–O antisymmetrically"}, {"frequency_cm-1": 825, "symmetry": "Au", "relative_intensity": null, "raman_active": false, "kinetic_energy": "O 64%, V 35%", "motion": "stretches V–O antisymmetrically"}, {"frequency_cm-1": 831, "symmetry": "Ag", "relative_intensity": null, "raman_active": true, "kinetic_energy": "O 68%, V 32%", "motion": "stretches V–O antisymmetrically"}, {"frequency_cm-1": 839, "symmetry": "B1u (∥ c)", "relative_intensity": 22, "raman_active": false, "kinetic_energy": "O 71%, V 28%", "motion": "stretches V–O antisymmetrically"}, {"frequency_cm-1": 856, "symmetry": "B1u (∥ c)", "relative_intensity": 14, "raman_active": false, "kinetic_energy": "O 94%", "motion": "stretches V–O"}, {"frequency_cm-1": 859, "symmetry": "B2u (∥ b)", "relative_intensity": 20, "raman_active": false, "kinetic_energy": "O 94%", "motion": "stretches V–O"}, {"frequency_cm-1": 863, "symmetry": "B3g", "relative_intensity": null, "raman_active": true, "kinetic_energy": "O 71%, V 28%", "motion": "stretches V–O antisymmetrically"}, {"frequency_cm-1": 870, "symmetry": "Ag", "relative_intensity": null, "raman_active": true, "kinetic_energy": "O 94%", "motion": "stretches V–O"}, {"frequency_cm-1": 874, "symmetry": "B3g", "relative_intensity": null, "raman_active": true, "kinetic_energy": "O 88%", "motion": "stretches V–O"}, {"frequency_cm-1": 904, "symmetry": "B2u (∥ b)", "relative_intensity": 13, "raman_active": false, "kinetic_energy": "O 72%, V 28%", "motion": "stretches V–O antisymmetrically"}]}, "ground_state": {"method": "r²SCAN+U", "program": "dft", "energy_above_hull_meV_per_atom": 0, "magnetic_order": "ferromagnetic", "kind_of_order_is_decided_in_this_method": false}, "notes_on_the_results": {"notes": ["The Born charges, as means over directions and each element's atoms, are 2.50 for Mg, 2.50 for Co, 3.68 for V and −1.86 for O. A line's dipole needn't follow from the mean Born charges, since their principal values run from 1.92 to 2.91 for Mg, from 1.39 to 3.26 for Co and from −3.56 to −0.92 for O.", "The remaining notes are on the crystal's structure and ground state.", "The magnetic order is undecided, since the lowest states are too close to rank with confidence."]}, "run_times": {"this_property": ["r²SCAN+U finite-difference Γ-point phonons with their ground state (26 atoms, 72 k-points, spin-polarised): 13 min on 16 vCPUs (AMD EPYC).", "r²SCAN+U single point with Berry-phase polarisation, 22 runs (26 atoms, 100 k-points, spin-polarised): 51 s to 6.4 min each on 4 vCPUs, summing to 73 min.", "r²SCAN+U single point with Berry-phase polarisation, 2 runs (26 atoms, 100 k-points, spin-polarised): 54 s to 2.0 min each on 16 vCPUs.", "HSE06 single point (26 atoms, 3×3×3 k-mesh, spin-polarised): 3.1 min on 16 vCPUs (AMD EPYC 9R45).", "HSE06 DFPT permittivity and Born charges with their ground state (26 atoms, 3×3×3 k-mesh, further k-points of its own for the field's response, spin-polarised): 5.2 min on 32 vCPUs (AMD EPYC).", "Together these used 13 vCPU-hours."]}}